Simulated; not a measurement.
{"formula": "TaNb2VN", "space_group": "P4/mmm", "property": "orbital make-up of the electronic states", "method": {"name": "r²SCAN, with Löwdin's projections of the states", "program": "our DFT code", "known_error": "In our tests on 61 crystals, our DFT code and VASP agreed within 0.05 eV on a centre and 1 point on a share nine times in ten, but another choice of orbitals often changes a share by 10 to 60% of itself, and typically moves a centre by 0.1 eV, or by 0.3 for an early metal's d and 0.7 for a metal's p."}, "notes": ["Our DFT code projects the states on free atoms' orbitals, made orthogonal by Löwdin's method, and our own script averages over energy, so counts and shares are approximate.", "A shell's centre is the mean energy of the middle 80% of its filled states, over all its element's atoms, and its marks are the means around their 10% and 90% points. Its count includes its share of the bonds, so a formally empty shell has one too.", "What a shell has below the lowest energy that is counted, as in the 2s bands of N, O and F, is left out, so its count can be short.", "Energies are from the Fermi level, and states are counted down to −12 eV. A shell may have gaps between its marks, so its centre is a mean and needn't be a level. Weight in a distant band can pull a mark far out, and the centre too.", "Densities of states are of both spins, and are converged to about 5%, except beside narrow peaks and in dips. Those at the Fermi level are averaged over about 0.1 eV, so beside a steep edge they take in its tail.", "The rest of the states lies in shells that aren't named, such as most elements' outer s, or in no orbital, as between the atoms. Most metals' empty p shells aren't projected on, so their neighbours' counts and shares take in part of that weight.", "These states are calculated without spin–orbit coupling, which would split Ta 5d."], "values": {"filled_shells": {"Ta 5d": {"electrons_per_atom": 3.9, "centre_eV": -1.84, "lower_mark_eV": -3.4, "upper_mark_eV": -0.5}, "Nb 4d": {"electrons_per_atom": 4.1, "centre_eV": -2.27, "lower_mark_eV": -5.3, "upper_mark_eV": -0.6}, "V 3d": {"electrons_per_atom": 3.7, "centre_eV": -2.13, "lower_mark_eV": -6.0, "upper_mark_eV": -0.4}, "N 2p": {"electrons_per_atom": 4.0, "centre_eV": -5.9, "lower_mark_eV": -7.2, "upper_mark_eV": -4.0}}, "states_at_the_fermi_level_per_eV_per_atom": 0.41, "mean_states_per_eV_per_atom_in_ranges_from_the_fermi_level": {"−1.5 to 0 eV": 0.86, "−0.3 to 0 eV": 0.64, "0 to 0.3 eV": 0.31, "0 to 1.5 eV": 0.8}, "shares_at_the_fermi_level_percent": {"Nb 4d": 36, "V 3d": 25, "Ta 5d": 22, "N 2p": 2, "the rest": 15}, "states_at_the_fermi_level_per_eV_per_atom_of_its_element": {"Ta 5d": 0.46, "Nb 4d": 0.37, "V 3d": 0.52, "N 2p": 0.033}}, "structure": {"cell": {"a": 4.437, "c": 3.723}, "sites": [["Ta", "1a", 0, 0, 0], ["Nb", "2e", 0, 0.5, 0.5], ["V", "1c", 0.5, 0.5, 0], ["N", "1d", 0.5, 0.5, 0.5]], "relaxed_in": "r²SCAN", "starting_structure": "a calculated one from the Alexandria database"}, "ground_state": {"method": "r²SCAN", "program": "our DFT code", "energy_above_hull_meV_per_atom": 73, "magnetic_order": "none"}, "notes_on_the_results": {"notes": ["Within 1.5 eV of the Fermi level the density of states, per eV and atom and averaged over about 0.1 eV, is highest (1.33) at +1.35 eV. Within 1.5 eV of the Fermi level it is lowest (0.29) at +0.20 eV."]}, "run_times": {"this_property": ["Our DFT code, r²SCAN single point with density of states (5 atoms, 640 k-points, 4,050-point k-mesh for the density of states): 33 s on 4 vCPUs (AMD EPYC)."]}}